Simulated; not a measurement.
{"formula": "Ag5BiTe4", "space_group": "Pmmn", "property": "Bader charges", "method": {"name": "r²SCAN+rVV10, with Bader's analysis of the density", "program": "our DFT code", "known_error": "In our tests on over 100 crystals, our DFT code's and VASP's mean charges of an element differed by 0.01 e in the median, and by about 0.3 e at most, in perchlorates, where our DFT code's match a calculation with all the electrons."}, "notes": ["Sites are numbered by element in the order of the structure's list, and are given only where an element's atoms differ by 0.05 e or more.", "A Bader charge is not an oxidation state: in a salt it's usually smaller, and in an alloy it also counts how the atoms share the space.", "Our own script averages the atoms' charges, and gives any maximum of the density on a bond between two like atoms of a non-metal or metalloid to those atoms.", "The values leave out spin–orbit coupling.", "The remaining notes are on the crystal's structure and ground state.", "The ground state's band edges weren't searched for again with spin–orbit coupling, so its gap with that may be too wide. The ground state's two gaps alone don't show whether spin–orbit coupling has inverted the bands.", "r²SCAN+rVV10 puts Cu's and Ag's filled d levels too high, so such a compound's gap is typically 0.6 to 1.1 eV too narrow, and can close."], "caution": "The crystal's structure or ground state is in some doubt; see the notes after the results.", "structure": {"origin_choice": 2, "cell": {"a": 11.343, "b": 10.039, "c": 4.548}, "sites": [["Ag", "2a", 0.25, 0.25, 0.1146], ["Ag", "8g", 0.0636, 0.0503, 0.2414], ["Bi", "2b", 0.25, 0.75, 0.6389], ["Te", "4e", 0.25, 0.0572, 0.6252], ["Te", "4f", 0.5542, 0.25, 0.9254]], "relaxed_in": "r²SCAN+rVV10", "starting_structure": "a calculated one from the Alexandria database"}, "values": {"mean_charges_e": {"Ag": 0.16, "Bi": 0.79, "Te": -0.4}, "charges_of_unlike_sites_e": {"Ag1": 0.23, "Ag2": 0.14}, "mean_basin_volumes_Å3": {"Ag": 20.5, "Bi": 26.3, "Te": 32.5}}, "ground_state": {"method": "r²SCAN+rVV10", "program": "our DFT code", "energy_above_hull_meV_per_atom": 41, "magnetic_order": "none"}, "notes_on_the_results": {"notes": ["The remaining notes are on the crystal's structure and ground state.", "The crystal's relaxation moved far from the starting structure."]}, "run_times": {"this_property": ["Our DFT code, r²SCAN+rVV10 single point with Bader charges (20 atoms, 84 k-points): 21 s on 16 vCPUs (AMD EPYC)."]}}